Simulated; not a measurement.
{"formula": "GdTe", "space_group": "Fm-3m", "property": "altermagnetism and spin splitting", "method": {"name": "r²SCAN+rVV10", "program": "dft", "known_error": "Its classing of a given order agreed with a second analysis for all 137 antiferromagnets in our tests, so it is as sure as the calculated order and structure."}, "notes": ["In the calculated order, spins are opposed in half of the Gd–Gd pairs at 4.38 Å and in all at 6.19 Å. The real crystal's pattern can be another.", "The values leave out spin–orbit coupling.", "The remaining notes are on the crystal's structure and ground state.", "A real form can lie above another if it is made at high pressure or temperature. DFT can also misrank two forms, as r²SCAN puts rutile above anatase, and hcp Co above bcc."], "caution": "The crystal's structure or ground state is in some doubt; see the notes after the results.", "values": {"is_altermagnet": false, "largest_spin_moment_within_a_sphere_μB": 7.15}, "structure": {"cell": {"a": 6.193}, "sites": [["Gd", "4a", 0, 0, 0], ["Te", "4b", 0.5, 0.5, 0.5]], "relaxed_in": "r²SCAN+rVV10", "starting_structure": "a calculated one from the Materials Project"}, "ground_state": {"method": "r²SCAN+rVV10", "program": "dft", "energy_above_hull_meV_per_atom": 40, "magnetic_order": "antiferromagnetic"}, "notes_on_the_results": {"notes": ["It isn't an altermagnet, since a translation takes one spin's atoms to the other's, which makes the two spins' bands the same at every k-point. None of the orders that were searched is one.", "The remaining notes are on the crystal's structure and ground state.", "The crystal lies 40 meV per atom above another structure of this formula, one from the Materials Project in space group P-6m2.", "In its magnetic order, a distortion strains the crystal by up to 0.3%, which is averaged out in the structure that is given.", "r²SCAN+rVV10 can choose the wrong magnetic order in a metal."]}}